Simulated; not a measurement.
{"formula": "CaScIn2", "space_group": "P4/mmm", "property": "plasma frequency and Fermi velocity", "method": {"name": "r²SCAN", "program": "The DFT code and BoltzTraP2 26.3.1", "known_error": "In our tests on 28 metals, its plasma frequencies missed the measured ones by 13% in the median and were mostly too high, most of all in the magnets Fe and FeSn, at 1.7 and 2.6 times the measured."}, "notes": ["BoltzTraP2 interpolated the bands from 476 irreducible k-points. The sums over the Fermi surface are at 300 K, without spin–orbit coupling. The plasma frequency is Drude's, unscreened. All electrons are taken to have one mean free path λ, which isn't calculated. Correlations that make electrons heavier are left out."], "values": {"plasma_frequency_eV": 4.45, "rms_fermi_velocity_1e5_m_per_s": 6.2, "resistivity_times_mean_free_path_1e-16_ohm_m2": 16.7, "lowest_plasma_frequency_eV": 4.29, "highest_plasma_frequency_eV": 4.76, "resistivity_times_mean_free_path_along_best_axis_1e-16_ohm_m2": 13.8, "resistivity_times_mean_free_path_along_worst_axis_1e-16_ohm_m2": 18.7}, "structure": {"cell": {"a": 3.639, "c": 7.574}, "sites": [["Ca", "1a", 0, 0, 0], ["Sc", "1b", 0, 0, 0.5], ["In", "2h", 0.5, 0.5, 0.2736]], "relaxed_in": "r²SCAN", "starting_structure": "a calculated one from the Alexandria database"}, "ground_state": {"method": "r²SCAN", "program": "dft", "energy_above_hull_meV_per_atom": 32, "magnetic_order": "none"}, "notes_on_the_results": {"notes": ["The plasma frequency is 4.29 eV in the ab plane and 4.76 along c, with a root mean square of 4.45. On their own k-mesh, these sums have 0.49 states per eV and atom at the Fermi level.", "The resistivity times λ is 18.7 × 10⁻¹⁶ Ω m² in the ab plane and 13.8 along c, with a harmonic mean of 16.7."]}, "run_times": {"this_property": ["r²SCAN single point with band energies, 5 runs (4 atoms, 432 k-points): from 7 s (bands at 84 k-points) to 19 s (bands at 476 k-points) on 4 vCPUs (AMD EPYC), summing to 61 s.", "BoltzTraP2, band interpolation and Boltzmann transport, 3 runs (4 atoms, 5 bands): from 10 s (195 irreducible k-points) to 12 s (476 irreducible k-points) on 4 vCPUs (Intel Xeon), summing to 33 s.", "Together these used 6.3 vCPU-minutes."]}}